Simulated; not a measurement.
{"formula": "Gd2MoO6", "space_group": "I4_1/acd", "property": "electronic permittivity and Born charges", "method": {"name": "HSE06 perturbation theory, with the ions held, on the structure from r²SCAN, in its magnetic order", "program": "dft", "known_error": "In our tests of HSE06 on 15 magnetic insulators, beside four in which it gave no value or didn't finish, the electronic permittivity was typically 6% from the measured one, and no crystal's mean error was much over 10%, except in two compounds of Eu, whose values were 20 and 51% too high."}, "notes": ["The indices and the reflectance, at normal incidence, hold well below the gap and above the vibrations, and the polarisability is by Clausius and Mossotti's relation. A single permittivity is a mean over directions, and the single index and the reflectance follow from the mean electronic permittivity. The principal indices are listed lowest first, and the birefringence is their spread.", "Tensors have x along a and y in the plane of a and b, and a Born tensor is that of the atom at its site's listed position, with a row for each direction of the field. An element's sites are numbered in the structure's order.", "The structure's stability wasn't tested in HSE06.", "The remaining notes are on the crystal's structure and ground state.", "The gap in r²SCAN is typically 20 to 30% too narrow, by our tests.", "r²SCAN can choose the wrong magnetic order, or give one to a crystal that really has none."], "values": {"electronic_permittivity": 4.12, "refractive_index": 2.03, "principal_refractive_indices": [2.029, 2.031, 2.031], "birefringence": 0.002, "reflectance_below_the_gap": 0.116, "electronic_polarisability_Å3_per_formula_unit": 14.6, "electronic_permittivity_tensor": [[4.13, 0, 0], [0, 4.13, 0], [0, 0, 4.12]], "born_charges_e": [{"site": "Gd", "mean": 4.12, "tensor": [[4.14, 0.35, 0], [-0.53, 4.11, 0], [0, 0, 4.1]]}, {"site": "Mo", "mean": 5.12, "tensor": [[5.34, 0.01, 0], [-0.01, 5.34, 0], [0, 0, 4.68]]}, {"site": "O1", "mean": -2.6, "tensor": [[-2.76, 0, 0], [0, -2.76, 0.22], [0, 0.12, -2.3]]}, {"site": "O2", "mean": -2.04, "tensor": [[-2.0, 0.64, 0.82], [0.63, -2.04, -0.85], [0.83, -0.87, -2.07]]}]}, "structure": {"origin_choice": 2, "cell": {"a": 5.548, "c": 31.24}, "sites": [["Gd", "16d", 0, 0.25, 0.0373], ["Mo", "8a", 0, 0.25, 0.375], ["O", "16e", 0.2427, 0, 0.25], ["O", "32g", 0.1722, 0.0741, 0.8382]], "relaxed_in": "r²SCAN", "starting_structure": "a guess, made by putting other elements into another crystal's structure, and relaxing or resizing it with learned potentials"}, "ground_state": {"method": "r²SCAN", "program": "dft", "energy_above_hull_meV_per_atom": 9, "magnetic_order": "antiferromagnetic"}, "notes_on_the_results": {"notes": ["The remaining notes are on the crystal's structure and ground state.", "The crystal lies 9 meV per atom above another structure of this formula, one from the Materials Project in space group C2/c."]}, "run_times": {"this_property": ["HSE06 single point (36 atoms, 25 k-points, spin-polarised): 2.7 min on 16 vCPUs (AMD EPYC).", "HSE06 DFPT permittivity and Born charges with their ground state (36 atoms, 25 k-points, spin-polarised): 44 min on 32 vCPUs (AMD EPYC).", "Together these used 24 vCPU-hours."]}}